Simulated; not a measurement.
{"formula": "Na2BeGeTe4", "space_group": "I-4", "property": "relaxed structure and formation energy", "method": {"name": "r²SCAN+rVV10", "program": "dft"}, "notes": ["A learned potential took the relaxation's first steps, and DFT finished it. No distortion of lower symmetry was looked for, except any that an order of spins or orbitals brings, so the crystal may be unstable against one.", "The values with spin–orbit coupling rest on a further run, with no atom moved. All the others leave it out.", "The hull is built from a list of measured and predicted phases of these elements, in the same method. Most of those were relaxed by a learned potential and then loosely by DFT, which in a few left the potential's cell as it was.", "A label such as Na1 counts that element's sites, in the structure's order.", "The formation energy is relative to bcc Na, hcp Be, diamond Ge and trigonal Te.", "Our list of phases has no other structure of this formula, so none was compared.", "Without spin–orbit coupling, a narrow gap in r²SCAN+rVV10 of a compound of Sb, Te, Hg or Tl can be too wide as well as too narrow."], "structure": {"cell": {"a": 7.127, "c": 9.572}, "sites": [["Na", "2a", 0, 0, 0], ["Na", "2c", 0, 0.5, 0.25], ["Be", "2b", 0, 0, 0.5], ["Ge", "2d", 0, 0.5, 0.75], ["Te", "8g", 0.1827, 0.2466, 0.6106]], "relaxed_in": "r²SCAN+rVV10", "before_relaxation": {"source": "a calculated one from the Alexandria database", "space_group": "I-4", "cell": {"a": 7.143, "c": 9.997}, "sites": [["Na", "2a", 0, 0, 0], ["Na", "2c", 0, 0.5, 0.25], ["Be", "2b", 0, 0, 0.5], ["Ge", "2d", 0, 0.5, 0.75], ["Te", "8g", 0.1813, 0.2441, 0.611]]}}, "values": {"formation_energy_eV_per_atom": -0.554, "energy_above_hull_meV_per_atom": 45, "cohesive_energy_eV_per_atom": 3.08, "band_gap_eV": 1.12, "gap_is_direct": false, "least_direct_gap_eV": 1.62, "density_g_per_cm3": 4.36, "volume_Å3_per_atom": 30.39, "magnetic_order": "none", "formation_energy_with_spin_orbit_eV_per_atom": -0.548, "band_gap_with_spin_orbit_eV": 1.02, "least_direct_gap_with_spin_orbit_eV": 1.6, "dimensions_of_bonding": 3, "is_polar": false, "nearest_neighbours_Å": {"Be–Te": 2.43, "Ge–Te": 2.6, "Na–Te": 3.08}, "neighbours": {"Na1": "4 Te at 3.08 Å [NaTe₄, with angles of 97 and 140°]", "Na2": "4 Te at 3.16 Å [NaTe₄, with angles of 100 and 130°]", "Be": "4 Te at 2.43 Å [BeTe₄, with angles of 101 and 128°]", "Ge": "4 Te at 2.60 Å [GeTe₄ tetrahedron, angles 105 to 118°]", "Te": "1 Be at 2.43 Å, 1 Ge at 2.60 Å and 2 Na at 3.08 and 3.16 Å"}, "lowest_mixture_of_other_formulas": [{"formula": "Na4Ge2Te5", "space_group": "P-1", "share_of_atoms": 0.55, "formation_energy_eV_per_atom": -0.702, "structure_is_from": "the Materials Project"}, {"formula": "BeTe", "space_group": "F-43m", "share_of_atoms": 0.25, "formation_energy_eV_per_atom": -0.461, "structure_is_from": "the Materials Project"}, {"formula": "NaTe3", "space_group": "P-3c1", "share_of_atoms": 0.1, "formation_energy_eV_per_atom": -0.471, "structure_is_from": "the Materials Project"}, {"formula": "NaGeTe2", "space_group": "P-1", "share_of_atoms": 0.1, "formation_energy_eV_per_atom": -0.503, "structure_is_by_analogy": true}], "energy_above_that_mixture_meV_per_atom": 45}, "notes_on_the_results": {"notes": ["Through its 4 Te, each Na shares corners with 4 Na (Na–Te–Na 87°), 4 Be and 4 Ge. Through its 4 Te, Be shares corners with 8 Na and 4 Ge. Through its 4 Te, Ge shares corners with 8 Na and 4 Be.", "No moments survive from a start with parallel spins.", "The band gap is indirect, from Γ to the zone-boundary point k = (0, 0, 1). The least direct gap lies at the zone-boundary point k = (0, 0, 1). Here k is in the reciprocal axes of the conventional cell."], "on_the_method": {"known_error": "On compounds with a large volume per atom in our tests, it missed measured formation enthalpies by 0.06 eV per atom and volumes by 1.7% on average. Its competing phases and elements may have used any of our builds. Put on one zero, their energies agreed within 0.13 meV per atom in nine of ten, but about one magnetic run in fifty ended in another state."}}, "run_times": {"relaxation_and_ground_state": ["The learned potential PET-MAD, first guess at the structure, which DFT may not use (8 atoms): 9 s on 4 vCPUs (AMD EPYC).", "r²SCAN+rVV10 single point, 3 runs (8 atoms): from 11 s (3×3×3 k-mesh) to 22 s (4×4×4 k-mesh, spin-polarised) on 4 vCPUs (Intel Xeon), summing to 50 s.", "r²SCAN+rVV10 relaxation (8 atoms, 4×4×4 k-mesh, 5 steps): 22 s on 4 vCPUs (Intel Xeon).", "r²SCAN+rVV10 single point with band energies, 2 runs (8 atoms, 4×4×4 k-mesh): 14 s (bands at 6 k-points) and 23 s (bands at 44 k-points) on 4 vCPUs (Intel Xeon).", "r²SCAN+rVV10+SOC single point with band energies (8 atoms, 3×3×3 k-mesh, bands at 10 k-points): 11 s on 16 vCPUs (Intel Xeon).", "Together these used 11 vCPU-minutes."]}}